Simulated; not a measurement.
{"formula": "BaMnAl4", "space_group": "Pmma", "property": "magnetic moments under pressure", "method": {"name": "r²SCAN, from cells of slightly less and more volume with the shape and atoms relaxed, at 0 K", "program": "dft", "known_error": "In our tests of r²SCAN on three strongly magnetic metals, the net moment's fall with pressure was within 12% of the measured one in two of them, but three times too small in YFe₂, and in 29 crystals whose d ln m/d ln V was 1 or more, another meta-GGA found no magnetic order in half, and typically differed by a factor of two in the rest."}, "notes": ["The remaining notes are on the crystal's structure and ground state.", "r²SCAN can give a metal moments that are too large, or that the real one lacks, and can choose the wrong order."], "values": {"log_moment_slope_with_log_volume": 0.82, "hydrostatic_bulk_modulus_GPa": 46.5}, "structure": {"cell": {"a": 8.015, "b": 4.068, "c": 7.995}, "sites": [["Ba", "2e", 0.25, 0, 0.4033], ["Mn", "2e", 0.25, 0, 0.8228], ["Al", "2a", 0, 0, 0], ["Al", "2f", 0.25, 0.5, 0.0507], ["Al", "4j", 0.0605, 0.5, 0.7617]], "relaxed_in": "r²SCAN", "starting_structure": "a calculated one from the Alexandria database"}, "ground_state": {"method": "r²SCAN", "program": "dft", "energy_above_hull_meV_per_atom": 80, "magnetic_order": "antiferromagnetic"}, "notes_on_the_results": {"notes": ["With 2% less and more volume (steps of 0.02 in ln V), and the shape and atoms relaxed, in the same magnetic order, the pressure changes by +0.97 and −0.89 GPa, which is a bulk modulus of 46.5 GPa. Each 1% of volume changes a by 0.23%, b by 0.25% and c by 0.51%.", "The integral of the spin density's size, which is 0.67 μB per atom, changes by −1.66% when squeezed and by +1.63% when stretched, so d ln m/d ln V is 0.82."]}, "run_times": {"this_property": ["r²SCAN relaxation in a fixed cell, 6 runs (24 atoms, 180 k-points, spin-polarised): from 45 s (2 steps) to 74 s (4 steps) on 16 vCPUs (Intel Xeon), summing to 6.1 min."]}}